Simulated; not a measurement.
{"formula": "Mg2Ga3", "space_group": "P4/mbm", "property": "plasma frequency and Fermi velocity", "method": {"name": "r²SCAN", "program": "The DFT code and BoltzTraP2 26.3.1", "known_error": "In our tests on 28 metals, its plasma frequencies missed the measured ones by 13% in the median and were mostly too high, most of all in the magnets Fe and FeSn, at 1.7 and 2.6 times the measured."}, "notes": ["BoltzTraP2 interpolated the bands from 4845 irreducible k-points. The sums over the Fermi surface are at 300 K, without spin–orbit coupling. The plasma frequency is Drude's, unscreened. All electrons are taken to have one mean free path λ, which isn't calculated. Correlations that make electrons heavier are left out."], "structure": {"cell": {"a": 6.686, "c": 4.24}, "sites": [["Mg", "4g", 0.1706, 0.6706, 0], ["Ga", "2b", 0, 0, 0.5], ["Ga", "4h", 0.3656, 0.8656, 0.5]], "relaxed_in": "r²SCAN", "starting_structure": "a calculated one from the Alexandria database"}, "values": {"plasma_frequency_eV": 7.61, "rms_fermi_velocity_1e5_m_per_s": 11.2, "resistivity_times_mean_free_path_1e-16_ohm_m2": 9.95, "lowest_plasma_frequency_eV": 7.38, "highest_plasma_frequency_eV": 7.72, "resistivity_times_mean_free_path_along_best_axis_1e-16_ohm_m2": 9.68, "resistivity_times_mean_free_path_along_worst_axis_1e-16_ohm_m2": 10.5}, "ground_state": {"method": "r²SCAN", "program": "dft", "energy_above_hull_meV_per_atom": 59, "magnetic_order": "none"}, "notes_on_the_results": {"notes": ["The plasma frequency is 7.72 eV in the ab plane and 7.38 along c, with a root mean square of 7.61. On their own k-mesh, these sums have 0.33 states per eV and atom at the Fermi level.", "The resistivity times λ is 9.68 × 10⁻¹⁶ Ω m² in the ab plane and 10.5 along c, with a harmonic mean of 9.95."]}, "run_times": {"this_property": ["r²SCAN single point with band energies (10 atoms, 216 k-points, bands at 54 k-points): 12 s on 4 vCPUs (AMD EPYC).", "r²SCAN single point with band energies, 11 runs (10 atoms, 216 k-points): from 8 s (bands at 120 k-points) to 42 s (bands at 2,422 k-points) on 16 vCPUs (AMD EPYC), summing to 3.8 min.", "BoltzTraP2, band interpolation and Boltzmann transport, 5 runs (10 atoms, 7 bands): from 13 s (54 irreducible k-points) to 52 s (1,800 irreducible k-points) on 4 vCPUs (AMD EPYC), summing to 2.1 min.", "BoltzTraP2, band interpolation and Boltzmann transport (10 atoms, 7 bands, 4,845 irreducible k-points): 2.2 min on 32 vCPUs (AMD EPYC).", "Together these used 2.3 vCPU-hours."]}}